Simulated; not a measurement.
{"material": "amorphous As₂₈Ge₁₈Se₅₄", "family": "selector and phase-change alloys", "design": {"base": "Se", "second": "As", "second_percent": 28, "third": "Ge", "third_percent": 18, "fourth": null, "fourth_percent": 0}, "nominal_atomic_percent": {"As": 28.0, "Ge": 18.0, "Se": 54.0}, "method": "One cell of this glass, which learned potentials quenched from the melt and DFT then relaxed. One cell's values scatter about the glass's. The melts were cooled under a load, which was chosen to bring six trial glasses near their measured densities. So fast a quench leaves more disorder than a real glass has, and the composition may really crystallise or unmix. VASP then calculated the cells in r²SCAN+rVV10 at one k-point, without spin. A cell counts as relaxed if no force is over 0.15 eV/Å. A learned potential proposes how the ions follow a strain or a field, and directions in which it slides are pinned. That can leave one cell's modulus a fifth too high. The moduli are Voigt's averages, an upper bound. Neighbours are counted within 0.4 Å of the sum of their covalent radii but not across four-membered rings, and their means are over the atoms. The mean bond length averages each kind of bond's median. The formation energy is from the elements' crystals and molecules, whose runs had their own cutoff and k-meshes, with no correction. The electrons' responses are plain r²SCAN's. The spectrum is of independent electrons on a finer mesh, with the empty bands raised by HSE06's shift. Tauc's line is fitted where α is 100,000 to 400,000 per cm. The index is at 1550 nm, from that spectrum alone. The index leaves out the defects' absorption, below the Tauc gap or under 0.25 eV in r²SCAN. A nearly gapless cell's index can be a fifth from the others'.", "check_against_measurements": {"summary": "Against measurements on chalcogenide films and glasses, this method's mean error, and its root-mean-square error in a change, were: density 3% low and 4% (32 cases, and 1 with no value); Young's modulus 14% low and 20% (32 cases); index 7% high and 11% (18 cases); dielectric constant κ 4% high and 24% (8 cases, and 2 with no value); Tauc gap 22% low and 29% (27 cases). Over amorphous materials of all sorts, they were 1% high and 2% for 50 bond lengths, and 1% high and 13% for 53 coordination numbers. Between like materials the Tauc gap did no better than predicting no change. There were too few cases to judge dielectric constant κ. No formation energy or thermal conductivity was compared.", "properties": {"density": {"bar": "met", "least_change_taken_as_resolved": "10%"}, "Young's modulus": {"bar": "missed, with an error in a change of 20%, against a bar of 13% and 44% for predicting no change", "least_change_taken_as_resolved": "22%"}, "refractive index": {"bar": "missed, with an error in a change of 11%, against a bar of 3.5% and 22% for predicting no change", "least_change_taken_as_resolved": "13%"}, "mean bond length": {"bar": "missed, with an error in a change of 2.7% among films, against a bar of 2% and 22% for predicting no change", "least_change_taken_as_resolved": "4%"}, "mean coordination number": {"bar": "missed, with an error in a change of 13% (15% among films), against a bar of 10% and 69% for predicting no change", "least_change_taken_as_resolved": "17%"}}, "failed": {"Tauc gap, between like materials": "an error in a change of 29%, against a bar of 9% and 24% for predicting no change"}}, "atoms_in_the_cell": {"As": 28, "Ge": 18, "Se": 54}, "density_g_per_cm3": 4.412, "youngs_modulus_gpa": 17.763, "mean_coordination": 2.66, "mean_bond_length_angstrom": 2.421, "formation_energy_ev_per_atom": -0.096, "bulk_modulus_gpa": 13.331, "shear_modulus_gpa": 6.95, "failures": [], "structure_from_the_learned_potential": {"cubic_cell_side_angstrom": 14.317, "positions_angstrom": {"As": [[9.212, 13.384, 8.569], [2.53, 11.41, 7.708], [2.01, 9.204, 13.329], [3.065, 1.48, 0.686], [4.984, 3.868, 2.062], [12.14, 5.567, 11.663], [8.475, 10.863, 6.188], [6.614, 1.589, 4.934], [10.682, 10.817, 5.028], [1.794, 9.317, 4.383], [4.046, 8.874, 11.962], [4.169, 10.457, 1.596], [8.176, 12.267, 11.545], [13.273, 5.258, 9.483], [12.844, 9.377, 1.894], [7.624, 12.384, 0.413], [10.374, 0.982, 5.516], [11.145, 3.121, 4.418], [3.955, 4.706, 13.188], [11.354, 11.37, 13.278], [0.464, 10.329, 11.759], [11.116, 11.766, 8.674], [7.063, 12.679, 2.839], [7.494, 8.647, 5.46], [5.052, 2.706, 14.18], [4.094, 13.53, 0.242], [10.74, 7.996, 2.3], [9.547, 9.908, 8.186]], "Ge": [[1.914, 13.99, 9.877], [6.362, 6.797, 7.752], [13.332, 0.146, 1.555], [4.093, 14.25, 6.854], [13.612, 2.792, 3.937], [9.35, 5.397, 0.574], [0.95, 1.286, 6.814], [5.943, 10.641, 14.134], [13.302, 7.775, 5.98], [0.094, 6.186, 3.147], [1.628, 7.183, 10.27], [9.214, 4.481, 11.314], [10.882, 1.667, 14.296], [7.346, 8.298, 1.788], [2.563, 3.477, 10.336], [12.092, 3.474, 6.657], [0.227, 12.483, 12.924], [6.113, 4.306, 9.364]], "Se": [[10.092, 6.651, 10.927], [8.518, 6.935, 6.835], [1.952, 6.925, 4.495], [9.861, 10.565, 11.559], [6.278, 6.554, 10.124], [4.174, 13.712, 9.211], [13.656, 9.704, 4.219], [0.93, 1.856, 9.399], [11.258, 3.3, 11.552], [3.692, 2.011, 2.932], [5.354, 8.971, 3.016], [0.179, 3.619, 6.141], [4.979, 11.114, 12.014], [12.424, 13.181, 12.12], [0.618, 4.033, 2.389], [14.164, 7.514, 1.207], [2.686, 12.691, 5.701], [9.288, 14.279, 10.811], [13.401, 1.81, 14.25], [0.542, 12.439, 8.745], [10.979, 8.772, 6.295], [12.396, 6.134, 4.338], [11.425, 5.339, 7.985], [0.161, 0.591, 3.66], [8.254, 3.311, 9.489], [5.501, 8.803, 6.873], [11.608, 1.333, 7.605], [13.804, 7.611, 9.355], [12.805, 9.438, 12.794], [7.852, 6.064, 2.397], [1.937, 14.013, 12.234], [3.437, 5.511, 1.08], [11.035, 3.932, 1.192], [3.29, 2.082, 6.467], [1.553, 9.391, 6.783], [11.869, 12.317, 6.44], [4.605, 12.731, 2.557], [0.389, 12.523, 0.976], [8.536, 2.512, 6.037], [9.089, 9.826, 2.343], [7.497, 11.753, 9.246], [7.652, 0.671, 2.91], [1.814, 3.652, 12.551], [6.337, 13.874, 6.209], [2.603, 5.419, 8.999], [4.806, 2.678, 10.478], [6.813, 8.473, 13.813], [3.075, 8.993, 9.754], [11.066, 14.189, 1.937], [10.442, 7.444, 14.288], [5.458, 4.681, 7.114], [7.807, 4.588, 13.231], [1.439, 6.967, 12.655], [6.308, 14.175, 13.852]]}}, "structure_relaxed_by_dft": {"cubic_cell_side_angstrom": 14.238, "positions_angstrom": {"As": [[9.025, 13.312, 8.256], [2.673, 11.281, 7.695], [1.916, 9.36, 13.242], [3.13, 1.622, 0.622], [4.618, 3.944, 2.592], [12.634, 5.483, 11.575], [8.353, 10.741, 5.967], [6.294, 1.622, 4.803], [10.588, 10.772, 4.781], [1.991, 9.013, 4.507], [3.994, 8.988, 11.973], [4.297, 10.432, 1.508], [8.053, 12.17, 11.223], [13.522, 5.19, 9.231], [12.923, 9.332, 2.128], [7.69, 12.417, 0.275], [10.016, 1.267, 5.136], [10.856, 3.473, 4.241], [4.023, 4.865, 13.424], [11.056, 11.36, 13.112], [0.205, 10.274, 11.695], [11.012, 11.787, 8.382], [7.15, 12.655, 2.752], [7.535, 8.415, 5.3], [5.198, 2.974, 0.345], [4.128, 13.547, 0.23], [10.893, 7.792, 2.596], [9.504, 9.849, 7.956]], "Ge": [[1.53, 13.939, 9.66], [6.364, 6.605, 7.734], [13.088, 0.065, 1.462], [3.848, 0.008, 6.74], [13.248, 2.845, 3.776], [9.311, 5.114, 0.722], [0.596, 1.128, 6.64], [6.051, 10.631, 13.958], [13.31, 7.724, 6.139], [0.292, 6.095, 3.169], [1.883, 7.04, 10.323], [9.501, 4.693, 11.288], [10.689, 1.336, 13.926], [7.491, 8.289, 1.614], [2.801, 3.028, 10.516], [11.819, 3.624, 6.528], [0.132, 12.492, 12.774], [6.316, 4.303, 9.667]], "Se": [[10.642, 6.769, 11.088], [8.524, 6.766, 6.786], [1.964, 6.61, 4.821], [9.792, 10.481, 11.237], [6.345, 6.665, 10.103], [3.868, 13.871, 9.111], [13.841, 9.682, 4.448], [0.177, 1.532, 9.106], [11.405, 3.362, 11.755], [3.299, 1.915, 3.019], [5.57, 9.014, 2.945], [14.216, 3.537, 5.971], [5.021, 11.177, 11.877], [12.227, 13.138, 11.962], [0.283, 4.001, 2.113], [0.403, 7.799, 1.506], [2.537, 12.55, 5.65], [9.091, 14.232, 10.493], [13.14, 1.837, 14.201], [0.574, 11.972, 8.729], [10.946, 8.758, 6.099], [12.442, 6.236, 4.274], [11.462, 5.449, 8.027], [13.865, 0.54, 3.688], [8.581, 3.651, 9.378], [5.456, 8.471, 6.578], [11.272, 1.406, 7.243], [13.955, 7.567, 9.425], [12.623, 9.465, 13.059], [7.795, 6.044, 2.363], [1.785, 14.029, 12.028], [3.353, 5.664, 1.42], [9.72, 2.937, 1.497], [2.966, 2.119, 6.406], [1.79, 9.144, 6.906], [11.673, 12.396, 6.113], [4.699, 12.666, 2.537], [0.407, 12.518, 0.91], [8.184, 2.67, 5.872], [9.292, 9.768, 1.85], [7.34, 11.623, 8.945], [7.453, 0.791, 2.804], [1.954, 3.827, 12.72], [6.104, 13.837, 6.109], [2.67, 5.184, 9.192], [5.314, 2.915, 11.207], [6.857, 8.422, 13.592], [3.233, 8.929, 9.711], [10.836, 13.707, 1.526], [11.218, 6.563, 0.557], [5.497, 4.412, 7.397], [7.906, 4.892, 13.028], [1.617, 7.012, 12.723], [6.306, 14.209, 13.723]]}}, "run_times": ["melt and quench on a learned NEP in LAMMPS, and an anneal on PET-MAD-S 1.6, 6 runs (100 atoms): 688 to 1,019 s each on 4 vCPUs (AMD EPYC, Intel Xeon).", "r²SCAN+rVV10 relaxation in VASP, 6 runs (100 atoms): 370 to 2,076 s each on 16 vCPUs (AMD EPYC, Intel Xeon).", "r²SCAN response to a field in VASP, 3 runs (100 atoms): 1,728 to 2,047 s each on 16 vCPUs (AMD EPYC).", "r²SCAN+rVV10 force constants in VASP, 3 runs (100 atoms): 396 to 624 s each on 16 vCPUs (AMD EPYC, Intel Xeon).", "r²SCAN+rVV10 elastic constants in VASP, 6 runs (100 atoms): 707 to 1,153 s each on 16 vCPUs (AMD EPYC, Intel Xeon).", "HSE06 levels in VASP, 4 runs (100 atoms): 138 to 233 s each on 16 vCPUs (AMD EPYC, Intel Xeon).", "r²SCAN optical spectrum in VASP, 4 runs (100 atoms): 378 to 617 s each on 16 vCPUs (AMD EPYC, Intel Xeon).", "r²SCAN response to a field in VASP, with no result: 5,989 s on 16 vCPUs (AMD EPYC)."]}